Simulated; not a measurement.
{"formula": "Rb2PaPu2S6", "space_group": "C2/m", "property": "a calculation that gave no result", "of": {"calculation": "a fit to the energies of spin orders", "settings": {"transition": "Néel"}}, "method": {"name": "a fit to the energies of spin orders, for the crystal as relaxed in r²SCAN+rVV10", "program": "The DFT code for the ground state"}, "notes": ["The remaining notes are on the crystal's structure and ground state.", "Few compounds of Pa have been made, so a missing competing phase is likelier than usual.", "A partly filled 5f shell has several states in r²SCAN, and a calculation can end in one that is up to 0.1 eV per atom above the lowest, with another gap and another ranking of the magnetic orders.", "The ground state's moments on protactinium and plutonium are the spins alone, without the orbital moments that spin–orbit coupling brings. The real moments on protactinium and plutonium, and their order, may be quite different, or they may vanish.", "r²SCAN puts the filled 5f levels of protactinium and plutonium too high and the empty ones too low, so the real gap may be much wider than r²SCAN's.", "r²SCAN+rVV10 can choose the wrong magnetic order, or give one to a crystal that really has none."], "structure": {"cell": {"a": 7.15, "b": 12.27, "c": 8.065, "beta": 107.34}, "sites": [["Rb", "4g", 0, 0.169, 0], ["Pa", "2c", 0, 0, 0.5], ["Pu", "4h", 0, 0.3343, 0.5], ["S", "4i", 0.259, 0, 0.31], ["S", "8j", 0.2263, 0.1641, 0.6899]], "relaxed_in": "r²SCAN+rVV10", "starting_structure": "a calculated one from the Alexandria database"}, "ground_state": {"method": "r²SCAN+rVV10", "program": "dft", "energy_above_hull_meV_per_atom": 26, "magnetic_order": "antiferromagnetic"}, "notes_on_the_results": {"notes": ["The calculation in r²SCAN+rVV10 gave no ordering temperature. The couplings were to be fitted to the energies of collinear orders. 15 runs were made, in cells of up to 22 atoms, of which 5 are left out, for moments that changed their sizes or directions. The k-meshes have 30 to 63 points. That leaves too few to fix the couplings, so there are no values. Spins that turn over or change size with their order don't follow a Heisenberg model."]}, "run_times": {"this_calculation": ["r²SCAN+rVV10 single point, 15 runs (spin-polarised): from 71 s (11 atoms, 63 k-points) to 16 min (22 atoms, 32 k-points) on 16 vCPUs, summing to 61 min."]}}